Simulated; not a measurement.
{"formula": "Y6AlSb2", "space_group": "P-62m", "property": "electric field gradients and quadrupole couplings", "method": {"name": "r²SCAN+rVV10", "program": "dft", "known_error": "In our tests on 74 crystals, none a known magnet or with a U, 83 quadrupole couplings lay typically 10% from the measured ones, but small ones can be far off, and in four salts with nearly degenerate d orbitals Fe's Mössbauer splittings were mostly 1.6 to 3 times too large."}, "notes": ["The gradients are for atoms at rest. Vzz is the tensor's principal value of largest size. A coupling is the size of eQVzz/h, for the isotope's tabulated quadrupole moment Q (Stone, IAEA, INDC(NDS)-0833, 2021). A site's number counts its element's sites in the structure's order.", "Spin–orbit coupling is left out, which can move the gradients at and beside Sb. In our tests it moved some heavy elements' by next to nothing, and Bi's in Bi₂Se₃ by over half.", "The gradients are those of the magnetic state, whose order, uneven filling of the orbitals or slight distortion can give a site a gradient or an asymmetry that the structure's symmetry forbids. Where it makes a site's atoms differ, the largest is given. An NQR line leaves out the hyperfine field of that order, which would split it.", "The remaining notes are on the crystal's structure and ground state.", "r²SCAN+rVV10 can give a metal moments that are too large, or that the real one lacks, and can choose the wrong order."], "caution": "Some of these results are doubtful; see the notes after them.", "structure": {"cell": {"a": 8.134, "c": 4.424}, "sites": [["Y", "3f", 0.4086, 0, 0], ["Y", "3g", 0.7547, 0, 0.5], ["Al", "1a", 0, 0, 0], ["Sb", "2d", "1/3", "2/3", 0.5]], "relaxed_in": "r²SCAN+rVV10", "starting_structure": "a calculated one from the Alexandria database"}, "values": {"sites": {"Y1": {"Vzz_1e21_V_per_m2": -3.52, "asymmetry": 0.27}, "Y2": {"Vzz_1e21_V_per_m2": 2.6, "asymmetry": 0.95}, "Al": {"Vzz_1e21_V_per_m2": -2.59, "asymmetry": 0.0, "isotope": "27Al", "quadrupole_coupling_size_MHz": 9.18, "highest_NQR_line_MHz": 2.75}, "Sb": {"Vzz_1e21_V_per_m2": 1.94, "asymmetry": 0.0, "Vzz_axis": "along c", "isotope": "121Sb", "quadrupole_coupling_size_MHz": 25.5, "highest_NQR_line_MHz": 7.64}}}, "ground_state": {"method": "r²SCAN+rVV10", "program": "dft", "energy_above_hull_meV_per_atom": 0, "magnetic_order": "ferromagnetic"}, "notes_on_the_results": {"notes": ["By Löwdin's projections, Sb's p orbital along the axis of Vzz holds 1.32 electrons, and the two across it 1.32 each on average. These counts move charge from anions to cations, so they compare only between sites with like neighbours, and to about 0.03 electron. In our tests an imbalance of under 0.2 electron followed the gradient poorly.", "At Y1, Y2 and Al, a coarser mesh of k-points may change the gradient by up to a quarter, or by 0.04 × 10²¹ V/m² where it is small.", "Where the asymmetry is near 1, Vzz's sign and axis say little."]}, "run_times": {"this_property": ["r²SCAN+rVV10 single point with electric field gradients, 2 runs (9 atoms, spin-polarised): 55 s (960 k-points) and 90 s (1,900 k-points) on 16 vCPUs (AMD EPYC).", "r²SCAN+rVV10 single point (9 atoms, 396 k-points, spin-polarised): 50 s on 16 vCPUs (AMD EPYC).", "Together these used 52 vCPU-minutes."]}}